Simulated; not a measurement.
{"formula": "Mg4Zn7", "space_group": "C2/m", "property": "optical response and colour of a metal", "method": {"name": "r²SCAN", "program": "dft", "known_error": "In our tests on 21 metals, its reflectance near 633 nm missed the measured one by 4 percentage points in the median, but by 19 to 28 in copper, TiN and AuAl₂, and in an earlier test by 38 in VN."}, "notes": ["The spectrum is that of independent particles, without local fields or spin–orbit coupling. The free electrons' damping isn't calculated, but taken as 0.1 eV. The transitions between bands are smeared by 0.1 eV, and their lifetimes, which would smooth peaks and dips, are left out.", "A reflectance is a flat surface's at normal incidence, and the colour is that of its mirror reflection in daylight. They and ε are means over polarisations. The film is free-standing and has that mean ε, and the sunlight is AM1.5G. The sphere is far smaller than the wavelength, and a value for a range is a mean over photon energy.", "The lowest plasmon is taken as the first energy at which ε₁ rises through zero with an ε₂ under 2, or under 5 if that zero is sharp. The strongest peak of energy loss can lie far higher. Over 8 eV ε₁ often grazes zero, so the plasmon can be many eV wide, and another zero could have counted. Its energy hasn't been tested against measurement."], "caution": "The crystal's structure or ground state is in some doubt; see the notes after the results.", "structure": {"cell": {"a": 25.517, "b": 5.124, "c": 14.02, "beta": 102.64}, "sites": [["Mg", "4i", 0.0079, 0, 0.4049], ["Mg", "4i", 0.0351, 0, 0.2134], ["Mg", "4i", 0.125, 0, 0.5978], ["Mg", "4i", 0.1608, 0, 0.2477], ["Mg", "4i", 0.1773, 0, 0.8231], ["Mg", "4i", 0.2142, 0, 0.4729], ["Mg", "4i", 0.3038, 0, 0.8521], ["Mg", "4i", 0.3587, 0, 0.0776], ["Mg", "4i", 0.4421, 0, 0.4541], ["Mg", "4i", 0.4846, 0, 0.1032], ["Zn", "2a", 0, 0, 0], ["Zn", "4e", 0.25, 0.25, 0], ["Zn", "4i", 0.0781, 0, 0.9071], ["Zn", "4i", 0.1689, 0, 0.0351], ["Zn", "4i", 0.2589, 0, 0.1625], ["Zn", "4i", 0.3119, 0, 0.6408], ["Zn", "4i", 0.3306, 0, 0.4648], ["Zn", "4i", 0.35, 0, 0.2878], ["Zn", "4i", 0.4028, 0, 0.7691], ["Zn", "4i", 0.4816, 0, 0.678], ["Zn", "8j", 0.069, 0.2478, 0.7457], ["Zn", "8j", 0.088, 0.2546, 0.0715], ["Zn", "8j", 0.1067, 0.2406, 0.3965], ["Zn", "8j", 0.2321, 0.2458, 0.6742]], "relaxed_in": "r²SCAN", "starting_structure": "a measured one from the Crystallography Open Database"}, "values": {"unscreened_plasma_energy_of_free_electrons_eV": 3.33, "least_unscreened_plasma_energy_over_polarisations_eV": 3.07, "polarisation_of_plasmon_and_onset": "in the direction in which the crystal conducts best", "lowest_plasmon_eV": 11.99, "interband_onset_eV": null, "reflectance_percent": {"450 nm": 80, "550 nm": 79, "633 nm": 78, "650 nm": 78}, "permittivity_at_633_nm": {"ε1": -30, "ε2": 36}, "interband_ε2": {"0.5 eV": 160, "0.75 eV": 113, "1 eV": 90, "1.25 eV": 72, "1.5 eV": 58, "2 eV": 34, "3 eV": 11, "5 eV": 1.9}, "plasmonic_quality_−ε1/ε2_at_633_nm": 0.82, "colour_CIELAB": {"L*": 91, "a*": 0, "b*": -1, "C*": 1}, "sunlight_absorbed_by_an_opaque_piece_percent": 21, "daylight_through_a_10_nm_film_percent": 10, "width_of_hyperbolic_range_eV": 0.0, "absorption_of_a_small_sphere_in_water_um2_per_um3": {"400 to 700 nm": 6.3, "700 to 1350 nm": 2.0}, "mean_interband_ε2_from_800_to_2500_nm": 94}, "ground_state": {"method": "r²SCAN", "program": "dft", "energy_above_hull_meV_per_atom": 3, "magnetic_order": "none"}, "notes_on_the_results": {"notes": ["The free electrons' plasma energy is 3.33 eV (3.6 along b, 3.3 at 11° from c and 3.1 at 24° from a). The plasmon is given for light polarised in the direction in which the crystal conducts best. With the transitions between bands, the lowest plasmon lies at 11.99 eV, where that polarisation's ε₁ rises through zero and ε₂, with the free electrons' part, is 0.49.", "For light polarised in the direction in which the crystal conducts best, the ε₂ of the transitions between bands is already over 1 at 0.3 eV, the lowest energy that is looked at, so no onset is given. A clear window, in which it stays under 1 just above the plasmon, is looked for only where the plasmon lies under 5 eV.", "At 633 nm, depending on the polarisation, the reflectance runs from 77 to 79%, a contrast of 3 points by the unrounded values.", "The absorption of a small sphere of it in water has no strong, clear peak between 0.5 and 5 eV, but rises to 88 μm² per μm³ by 5 eV. The sphere's plasmon needs ε₁ near −3.5 and a small ε₂.", "From 0.39 eV to 0.55 eV, ε₁ is negative for one polarisation and positive for another. But to count as hyperbolic it has to be larger in size than ε₂ in both, and no such range is 0.05 eV wide. Within that stretch it comes nearest at 0.47 eV, where ε is −53 + 176i along b and 3.9 + 179i at 41° from a.", "The remaining notes are on the crystal's structure and ground state.", "Its volume ends 6% smaller than in the measured structure from which it began, which is beyond the usual error."]}, "run_times": {"this_property": ["r²SCAN single point with independent-particle optics (55 atoms, 81 k-points, 578 bands, k·p interpolation between the k-points): 5.3 min on 16 vCPUs (AMD EPYC)."]}}